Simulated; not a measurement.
{"formula": "PuVCl6", "space_group": "C2/m", "property": "magnetic ground state among collinear orders", "method": {"name": "r²SCAN+U+rVV10 (U = 1 eV on V)", "program": "dft", "known_error": "On oxides and halides with a U in our tests, it told rightly whether a magnet has a net moment or is an antiferromagnet in 158 of 184, missed measured ordered moments by 0.3 μB on average, and gave an order to 10 of 11 that really have none."}, "notes": ["The moments are spins alone, and a site's is that within a sphere whose radius is about 0.4 of its atom's shortest bond.", "The values with spin–orbit coupling rest on a further run, with no atom moved and the spins started along c. All the others leave it out. A small change in an actinide's spin doesn't show that the coupling matters little.", "The polarisation is averaged over about 0.1 eV.", "A partly filled 5f shell has several states in r²SCAN, and a calculation can end in one that is up to 0.1 eV per atom above the lowest, with another gap and another ranking of the magnetic orders.", "The moments on plutonium are the spins alone, without the orbital moment, which opposes the spin and is usually as large or larger. The real moments on plutonium, and their order, may be quite different, or they may vanish. With five 5f electrons plutonium's real moment is about 1 μB at most, and with six it is zero, so a larger spin here doesn't mean a larger real moment."], "caution": "Some of these results are doubtful; see the notes after them.", "structure": {"cell": {"a": 6.339, "b": 10.762, "c": 6.327, "beta": 106.59}, "sites": [["Pu", "2a", 0, 0, 0], ["V", "2d", 0, 0.5, 0.5], ["Cl", "4i", 0.2553, 0, 0.7311], ["Cl", "8j", 0.2228, 0.3419, 0.7306]], "relaxed_in": "r²SCAN+U+rVV10 (U = 1 eV on V)", "starting_structure": "a calculated one from the Alexandria database"}, "values": {"magnetic_order": "ferromagnetic", "kind_of_order_is_decided_in_this_method": false, "net_moment_μB_per_formula_unit": 7.0, "magnetisation_T": 0.39, "site_moments_μB": {"Pu": 4.45, "V": 2.01}, "spin_polarisation_at_fermi_level_percent": 100, "whole_band_gap_of_the_insulating_spin_eV": 3.88, "with_spin_orbit": {"sizes_of_spin_moments_μB": {"Pu": 4.19, "V": 2.09}, "net_spin_moment_μB_per_formula_unit": 6.85}, "without_it_on_the_same_k_points": {"sizes_of_spin_moments_μB": {"Pu": 4.45, "V": 2.01}, "net_spin_moment_μB_per_formula_unit": 7.0}, "list_of_orders": [{"order": "parallel spins", "energy_meV_per_magnetic_atom": 0}, {"order": "spins opposed in none of the Pu–V pairs at 3.79 Å, none at 5.08 Å, all at 6.24 Å and all of the Pu–Pu pairs at 6.25 Å", "energy_meV_per_magnetic_atom": 0.4}, {"order": "spins opposed in none of the Pu–V pairs at 3.79 Å, all at 5.08 Å, half at 6.24 Å and half of the Pu–Pu pairs at 6.25 Å", "energy_meV_per_magnetic_atom": 11.0}, {"order": "Pu opposed to V (spins opposed in all of the Pu–V pairs at 3.79 Å, all at 5.08 Å, all at 6.24 Å and none of the Pu–Pu pairs at 6.25 Å)", "energy_meV_per_magnetic_atom": 35}]}, "ground_state": {"method": "r²SCAN+U+rVV10", "program": "dft", "energy_above_hull_meV_per_atom": 82}, "notes_on_the_results": {"notes": ["By their coarse meshes of k-points, the list's energies can be several meV off.", "The magnetic order is undecided, since the lowest states are too close to rank with confidence. One of them has opposed spins and no net moment, and the values are for another. The pairs that Cl bridges at over 140° are Pu–Cl–V at 5.08 Å (178°).", "This is the lowest state found from 14 collinear starts. The list's distances and energies, per Pu or V atom, are from rougher runs with fewer k-points, on the structure relaxed from parallel spins. With the full k-points, and relaxed only where that promised a gain, the best other state lies 0.6 meV per Pu or V atom higher. The list leaves out further states, from +14.9 up.", "The electrons with a U may settle in several states, and this is the lowest that a search found in this cell.", "It is a half-metal, with its gap in the minority spin. r²SCAN puts the filled 5f levels of plutonium too high and the empty ones too low, which can close a gap, and then makes its magnetic order and spin polarisation unreliable.", "The crystal comes out as a metal with its U, which suits insulators: a U favours moments, and an order of charges or orbitals that would open a gap can be missed."]}}